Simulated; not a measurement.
{"formula": "MnPt5Cu2", "space_group": "I4/mmm", "property": "magnetic moments under pressure", "method": {"name": "r²SCAN, from cells of slightly less and more volume with the shape and atoms relaxed, at 0 K", "program": "dft", "known_error": "In our tests of r²SCAN on three strongly magnetic metals, the net moment's fall with pressure was within 12% of the measured one in two of them, but three times too small in YFe₂, and in 29 crystals whose d ln m/d ln V was 1 or more, another meta-GGA found no magnetic order in half, and typically differed by a factor of two in the rest."}, "notes": ["The values leave out spin–orbit coupling.", "The remaining notes are on the crystal's structure and ground state.", "r²SCAN can give a metal moments that are too large, or that the real one lacks, and can choose the wrong order."], "structure": {"cell": {"a": 3.915, "c": 14.855}, "sites": [["Mn", "2a", 0, 0, 0], ["Pt", "2b", 0, 0, 0.5], ["Pt", "8g", 0, 0.5, 0.1306], ["Cu", "4e", 0, 0, 0.2506]], "relaxed_in": "r²SCAN", "starting_structure": "a calculated one from the Alexandria database"}, "values": {"log_moment_slope_with_log_volume": 0.41, "hydrostatic_bulk_modulus_GPa": 218}, "ground_state": {"method": "r²SCAN", "program": "dft", "energy_above_hull_meV_per_atom": 20, "magnetic_order": "ferromagnetic"}, "notes_on_the_results": {"notes": ["With 2% less and more volume (steps of 0.02 in ln V), and the shape and atoms relaxed, in the same magnetic order, the pressure changes by +4.59 and −4.13 GPa, which is a bulk modulus of 218 GPa. Each 1% of volume changes a by 0.29% and c by 0.41%.", "The integral of the spin density's size, which is 0.74 μB per atom, changes by −0.85% when squeezed and by +0.78% when stretched, so d ln m/d ln V is 0.41. The net moment changes by −0.054 and +0.050 μB per formula unit."]}, "run_times": {"this_property": ["r²SCAN relaxation in a fixed cell, 7 runs (8 atoms, 800 k-points, spin-polarised): from 11 s (1 step) to 16 s (3 steps) on 16 vCPUs, summing to 95 s."]}}